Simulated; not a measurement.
{"formula": "KPbInCl4", "space_group": "I4mm", "property": "relaxed structure and formation energy", "method": {"name": "r²SCAN+rVV10", "program": "dft"}, "notes": ["A learned potential took the relaxation's first steps, and DFT finished it. No distortion of lower symmetry was looked for, except any that an order of spins or orbitals brings, so the crystal may be unstable against one.", "The values with spin–orbit coupling rest on a further run, with no atom moved. All the others leave it out. In our tests on four compounds of Pb, formation energies lay 0.12 eV per atom below measured enthalpies on average without the coupling, and 0.03 below with it.", "The hull is built from a list of measured and predicted phases of these elements, in the same method. Most of those were relaxed by a learned potential and then loosely by DFT, which in a few left the potential's cell as it was.", "Without spin–orbit coupling, which lowers free atoms of Tl, Pb, Bi and Po, the cohesive energy is too high.", "A label such as Cl1 counts that element's sites, in the structure's order.", "The formation energy is relative to bcc K, fcc Pb, fcc In and Cl₂ molecules.", "Our list of phases has no other structure of this formula, so none was compared.", "Without spin–orbit coupling, the gap in r²SCAN+rVV10 of a halide of Tl or Pb is typically about 10% too narrow.", "With spin–orbit coupling a gap in r²SCAN+rVV10 is usually too narrow, so it needn't be nearer the real one than the gap without."], "structure": {"cell": {"a": 5.506, "c": 15.993}, "sites": [["K", "2a", 0, 0, 0], ["Pb", "2a", 0, 0, 0.3629], ["In", "2a", 0, 0, 0.7152], ["Cl", "2a", 0, 0, 0.1896], ["Cl", "2a", 0, 0, 0.553], ["Cl", "4b", 0, 0.5, 0.3936]], "relaxed_in": "r²SCAN+rVV10", "before_relaxation": {"source": "a calculated one from the Alexandria database", "space_group": "I4mm", "cell": {"a": 5.648, "c": 16.163}, "sites": [["K", "2a", 0, 0, 0], ["Pb", "2a", 0, 0, 0.3644], ["In", "2a", 0, 0, 0.7157], ["Cl", "2a", 0, 0, 0.192], ["Cl", "2a", 0, 0, 0.5521], ["Cl", "4b", 0, 0.5, 0.3884]]}}, "values": {"formation_energy_eV_per_atom": -1.457, "energy_above_hull_meV_per_atom": 135, "cohesive_energy_eV_per_atom": 3.16, "band_gap_eV": 2.97, "gap_is_direct": false, "least_direct_gap_eV": 3.14, "density_g_per_cm3": 3.44, "volume_Å3_per_atom": 34.63, "magnetic_order": "none", "formation_energy_with_spin_orbit_eV_per_atom": -1.412, "band_gap_with_spin_orbit_eV": 2.33, "least_direct_gap_with_spin_orbit_eV": 2.37, "dimensions_of_bonding": 3, "is_polar": true, "nearest_neighbours_Å": {"In–Cl": 2.59, "Pb–Cl": 2.77, "K–Cl": 3.03}, "neighbours": {"K": "5 Cl (1 at 3.03 and 4 at 3.24 Å) [distorted KCl₅ square pyramid]", "Pb": "6 Cl (1 at 2.77, 4 at 2.80 and 1 at 3.04 Å) [PbCl₆ octahedron, angles 80 to 100°]", "In": "1 Cl at 2.59 Å", "Cl1": "1 Pb at 2.77 Å and 1 K at 3.03 Å", "Cl2": "1 In at 2.59 Å and 1 Pb at 3.04 Å (In–Cl–Pb 180°)", "Cl3": "2 Pb at 2.80 Å (160° apart) and 2 K at 3.24 Å"}, "lowest_mixture_of_other_formulas": [{"formula": "KPb2Cl5", "space_group": "P2_1/c", "share_of_atoms": 0.571, "formation_energy_eV_per_atom": -1.688, "structure_is_from": "the Materials Project"}, {"formula": "KInCl3", "space_group": "P-3", "share_of_atoms": 0.357, "formation_energy_eV_per_atom": -1.758, "structure_is_by_analogy": true}, {"formula": "In", "share_of_atoms": 0.071}], "energy_above_that_mixture_meV_per_atom": 135}, "notes_on_the_results": {"notes": ["Through its 6 Cl, Pb shares corners with 4 Pb (Pb–Cl–Pb 160°). That count leaves out K and In.", "No moments survive from a start with parallel spins.", "The band gap is indirect, from the zone-boundary point k = (0.5, 0.5, 0.5) to the zone-boundary point k = (0.5, 0, 0.5). The least direct gap lies at the zone-boundary point k = (0.5, 0.5, 0). Here k is in the reciprocal axes of the conventional cell."], "on_the_method": {"known_error": "On compounds with a large volume per atom in our tests, it missed measured formation enthalpies by 0.06 eV per atom and volumes by 1.7% on average. Its competing phases and elements may have used any of our builds. Put on one zero, their energies agreed within 0.13 meV per atom in nine of ten, but about one magnetic run in fifty ended in another state."}}, "run_times": {"relaxation_and_ground_state": ["The learned potential PET-MAD, first guess at the structure, which DFT may not use (7 atoms): 16 s on 4 vCPUs (AMD EPYC).", "r²SCAN+rVV10 single point, 2 runs (7 atoms, 32 k-points): 4 s and 6 s (spin-polarised) on 4 vCPUs (AMD EPYC).", "r²SCAN+rVV10 relaxation (7 atoms, 32 k-points, 8 steps): 10 s on 4 vCPUs (AMD EPYC).", "r²SCAN+rVV10 relaxation (7 atoms, 147 k-points, 6 steps): 15 s on 16 vCPUs (Intel Xeon).", "r²SCAN+rVV10 single point with band energies, 3 runs (7 atoms, 32 k-points): from 4 s (bands at 6 k-points) to 8 s (bands at 52 k-points) on 4 vCPUs (AMD EPYC), summing to 19 s.", "r²SCAN+rVV10+SOC single point with band energies, 2 runs (7 atoms, 32 k-points): 4 s (bands at 10 k-points) and 6 s (with a search for the band edges over many further k-points) on 16 vCPUs (AMD EPYC).", "Together these used 10 vCPU-minutes."]}}